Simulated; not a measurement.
{"step": "Si–Si + H₂O → Si–OH + H–Si", "site": "one of the stack's own Si–Si bonds", "place": "1.5 Å into the Si₀.₇₅Ge₀.₂₅ from interface 1, strained Si₀.₇₅Ge₀.₂₅(001) under SiO₂", "stack": "SiO₂ on strained Si₀.₇₅Ge₀.₂₅(001)", "series": ["the reactions of one bond (at Si90–Si98, one of the stack's own Si–Si bonds) in a stack of SiO₂ on strained Si₀.₇₅Ge₀.₂₅(001), by the reagent"], "model": "The clean cell has 208 atoms and is 10.9 × 10.9 Å in the plane. It repeats 18 Å of Si₀.₇₅Ge₀.₂₅ and 12 Å of amorphous SiO₂, with no vacuum. In the plane the Si₀.₇₅Ge₀.₂₅ has r²SCAN's lattice constant of Si (a = 5.444 Å). The alloy is ordered, but its atoms that bond to the film's anions are all Si, and so are those that bear H. Its band edges are those of a 16-atom cell of another order, which in r²SCAN lay within 0.06 eV (about 10% of the gap) of the mean of six random 64-atom ones. The film is one small, fully bonded network of about 2.2 g/cm³, which stands in for the glass. The channel's atoms with one, two and three bonds to O number 2, 5 and 2 at interface 1, and 2, 5 and 0 at interface 2. The cell has the bonds of a model of SiO₂ on Si(001). That is one of 48 networks that were annealed by switching bonds under a model of springs, with six H atoms on chosen sorts of site. The learned potential PET-MAD relaxed the lowest, and r²SCAN chose among eight for a low energy, a clean gap, a small field in the channel and a usual density. The cell was aged until 47 anneals and pushes with PET-MAD proposed nothing that r²SCAN put 0.01 eV lower. r²SCAN then relaxed its atoms and its period. A real interface has many local structures, and this is only one. The disorder of so small a cell leaves a built-in field of about 0.5 V/nm in the film, in HSE06, which shifts its levels with depth. The alloy's order has two planes of pure Si and two of half Ge in turn, which a trend with depth will follow. The three planes beside interface 2 have no Ge.", "method": "Plane-wave PAW DFT in our DFT code, with waves that fade out about a cutoff of 510 eV and end at 561, the one k-point (¼, ¼, ¼) and 0.01 eV of Gaussian smearing. A model of springs sketched routes for this step, with its possible partners and the sides from which they meet. A learned potential followed those, and proposed 4 routes. The meta-GGA r²SCAN took a single point at each one's top, and relaxed the ends of each, with all atoms free in a fixed lattice. It ran a climbing-image nudged elastic band of five inner images on 2 of them, and the one with about the lowest top is given, with a preference for the named bonds and for low ends. The screened hybrid HSE06 then relaxed that route's ends and band again. The values in the double range-separated hybrid HISS are single points on HSE06's structures. The values in r²SCAN+rVV10 and the GGA RPBE are single points on r²SCAN's structures. The periodic images of each stage's fitted dipole are removed by this study's own model of layered dielectrics. Every functional's start, top and end were solved with a search for lower electronic states. This is one step at one site of one model, and another mechanism can be lower. The energies have no vibrations, tunnelling or temperature.", "known_errors": "Against 10 measured activation energies of H₂'s reaction with dangling bonds and of the H's loss, with zero-point terms, HSE06 was 0.35 eV off on average (16% of their size). That missed our marks, but beat predicting no change between like cases. The others' mean misses were: HISS 0.36 eV (17%), r²SCAN 0.39 eV (18%). At the Si and Ge of a channel, its barriers counted from H₂ in the gas were on average 0.33 eV too low (21%), and its energies to free an H atom 0.48 eV too high (18%). Some of the measured barriers count from H₂ dissolved in the oxide, which could move that first error by 0.1 eV (6%) either way. Those are all in Si, SiGe, SiC or SiO₂, and no other material's, passivant's or step's energy was checked. In 162 cases drawn at random, a wider search from another seed found a top over 0.1 eV lower in r²SCAN for 11, by up to 1.05 eV (65% of its barrier). In 124 cases, VASP's r²SCAN barrier on the same structures differed by 0.01 eV on average (0.9%).", "notes": ["In HSE06 the path passes a well of at least 0.81 eV, so it is more than one step, and only one of its tops was climbed.", "HSE06's band came to another top than r²SCAN's, with an atom over 0.7 Å away. So their barriers differ by the route as well as by the functional, and the top's vibrations aren't those of HSE06's."], "conventions": "The reaction energy is the end's less the start's. Each is this route's own local minimum, with the reactants or the products side by side, and their lowest form can lie well under it. Atoms keep their numbers in the clean stack, but for added ones and the site's own H, which follow those, and z runs across the layers. Each near atom is given in one periodic image, so a bond may cross the cell's edge. An IAO charge is an atom's charge in our DFT code's intrinsic atomic orbitals.", "bonds_in_HSE06": {"broken": ["Si90–Si98", "O209–H211"], "formed": ["Si90–H211", "Si98–O209"]}, "barrier_eV": {"HSE06": 2.88, "HISS": 3.1, "r²SCAN": 3.28, "r²SCAN+rVV10": 3.25, "RPBE": 3.13}, "reverse_barrier_eV": {"HSE06": 2.82, "HISS": 3.08, "r²SCAN": 3.31, "r²SCAN+rVV10": 3.29, "RPBE": 2.97}, "reaction_energy_eV": {"HSE06": 0.06, "HISS": 0.03, "r²SCAN": -0.03, "r²SCAN+rVV10": -0.04, "RPBE": 0.17}, "eV over the neutral site alone and H₂O in the gas": {"start": {"HSE06": 0.02, "HISS": -0.08, "r²SCAN": -0.21, "r²SCAN+rVV10": -0.41, "RPBE": 0.49}, "top": {"HSE06": 2.89, "HISS": 3.03, "r²SCAN": 3.07, "r²SCAN+rVV10": 2.84, "RPBE": 3.62}, "end": {"HSE06": 0.07, "HISS": -0.05, "r²SCAN": -0.24, "r²SCAN+rVV10": -0.45, "RPBE": 0.65}}, "agreement_of_the_functionals": {"all_give_the_reaction_energy_one_sign": false}, "paths": {"HSE06": {"distance_along_it_angstrom": [0.0, 0.92, 2.4, 7.29, 10.81, 14.16, 18.02], "uncorrected_energy_eV": [0.0, 0.13, 0.15, 2.88, 0.4, 1.21, 0.05], "lengths_angstrom": {"Si90–Si98": [2.31, 2.31, 2.31, 2.68, 3.27, 2.99, 3.26], "Si90–H211": [3.64, 3.53, 3.31, 1.75, 1.49, 1.54, 1.48], "Si98–O209": [3.79, 3.8, 3.66, 1.8, 1.63, 1.64, 1.62], "O209–H211": [0.96, 0.96, 0.96, 1.31, 2.59, 2.84, 3.86]}}, "r²SCAN": {"distance_along_it_angstrom": [0.0, 0.7, 2.84, 6.44, 9.09, 12.05, 14.64], "uncorrected_energy_eV": [0.0, 0.06, 0.35, 3.28, 1.19, 0.48, -0.03], "lengths_angstrom": {"Si90–Si98": [2.31, 2.32, 2.31, 2.56, 3.3, 3.09, 3.26], "Si90–H211": [3.67, 3.45, 4.14, 1.79, 1.5, 1.49, 1.48], "Si98–O209": [3.78, 3.67, 3.84, 1.83, 1.63, 1.64, 1.63], "O209–H211": [0.96, 0.96, 0.96, 1.39, 2.81, 3.58, 3.86]}}}, "hydrogen's_vibrations_in_r²SCAN": {"moving_atoms_with_all_others_held": ["H211"], "harmonic_modes_per_cm": {"start": [401, 1134, 3676], "top": ["1295i", 940, 1629], "end": [679, 881, 2148]}, "zero_point_energy_to_add_eV": {"barrier": {"H": -0.164, "D": -0.116}, "reverse_barrier": {"H": -0.071, "D": -0.05}, "reaction_energy": {"H": -0.093, "D": -0.066}}}, "rates": {"about": "Estimates as (kT/h) exp(−barrier/kT), with any zero-point term above, and with no entropy or tunnelling. They are for atoms that already lie as at that end, so the supply of a reactant isn't in them. A barrier under 0.15 eV has none, nor has a path with no top between its ends, or an end that is held or that lies over a dip. The isotope ratio is from the harmonic partition functions of the modes above. An error of 0.1 eV is a factor of 18 at 125 °C, and of 6 at 400 °C.", "forward at 125 °C": {"log10_per_second": {"HSE06": -21.5, "HISS": -24.2, "r²SCAN": -26.5, "r²SCAN+rVV10": -26.1, "RPBE": -24.6}, "rate_over_that_with_D_for_every_moving_H": 4.7}, "forward at 400 °C": {"log10_per_second": {"HSE06": -7.2, "HISS": -8.8, "r²SCAN": -10.2, "r²SCAN+rVV10": -10.0, "RPBE": -9.1}, "rate_over_that_with_D_for_every_moving_H": 2.7}, "reverse at 125 °C": {"log10_per_second": {"HSE06": -21.9, "HISS": -25.2, "r²SCAN": -28.1, "r²SCAN+rVV10": -27.8, "RPBE": -23.8}, "rate_over_that_with_D_for_every_moving_H": 2.0}, "reverse at 400 °C": {"log10_per_second": {"HSE06": -7.4, "HISS": -9.4, "r²SCAN": -11.1, "r²SCAN+rVV10": -11.0, "RPBE": -8.6}, "rate_over_that_with_D_for_every_moving_H": 1.7}}, "electrons_in_HSE06": {"gap of Si₀.₇₅Ge₀.₂₅, eV": 0.91, "start": {"iao_charges": {"O209": -0.76, "H210": 0.4, "H211": 0.4, "Si90": 0.48, "Si98": 1.06}}, "top": {"iao_charges": {"O209": -0.76, "H210": 0.4, "H211": 0.19, "Si90": 0.46, "Si98": 1.31}}, "end": {"iao_charges": {"O209": -0.86, "H210": 0.38, "H211": -0.14, "Si90": 0.68, "Si98": 1.46}}}, "ends_in_HSE06": {"start": [{"atom": "O209", "bonds_angstrom": {"H210": 0.96, "H211": 0.961}, "bond_angles_degrees": [105.9]}, {"atom": "H210", "bonds_angstrom": {"O209": 0.96}}, {"atom": "H211", "bonds_angstrom": {"O209": 0.961}}, {"atom": "Si90", "bonds_angstrom": {"O108": 1.678, "Si98": 2.314, "Si82": 2.375, "Si81": 2.377}, "bond_angles_degrees": [85.3, 103.8, 107.8, 114.7, 119.0, 125.2]}, {"atom": "Si98", "bonds_angstrom": {"O203": 1.63, "O208": 1.658, "Ge95": 2.292, "Si90": 2.314}, "bond_angles_degrees": [103.6, 106.0, 107.1, 111.3, 111.7, 116.9]}], "end": [{"atom": "O209", "bonds_angstrom": {"H210": 0.971, "Si98": 1.624}, "bond_angles_degrees": [118.7]}, {"atom": "H210", "bonds_angstrom": {"O209": 0.971}}, {"atom": "H211", "bonds_angstrom": {"Si90": 1.485}}, {"atom": "Si90", "bonds_angstrom": {"H211": 1.485, "O108": 1.668, "Si82": 2.335, "Si81": 2.343}, "bond_angles_degrees": [97.4, 99.6, 104.7, 110.7, 114.1, 125.1]}, {"atom": "Si98", "bonds_angstrom": {"O209": 1.624, "O208": 1.637, "O203": 1.646, "Ge95": 2.337}, "bond_angles_degrees": [94.6, 101.9, 104.7, 110.1, 114.4, 130.6]}]}, "near_atoms_in_HSE06_angstrom": {"start": {"H211": [-1.57, 1.77, 1.69], "O209": [-2.5, 1.52, 1.75], "Si98": [0.68, 1.81, -0.29], "Si90": [-0.51, 0.18, -1.41], "H210": [-2.82, 1.9, 2.57], "O108": [-1.18, -0.16, 0.09], "O203": [1.46, 1.2, 1.0], "O208": [-0.49, 2.83, 0.29], "Si97": [-2.71, -0.71, 0.22], "Si82": [0.66, -1.37, -2.77], "O197": [-3.16, -1.44, 1.59], "Si123": [2.75, 0.62, 1.78], "Ge95": [2.26, 2.96, -1.49], "Si81": [-1.98, 1.27, -2.93], "O188": [2.24, 0.3, 3.26], "O157": [-0.31, 0.1, 3.99], "Si99": [-1.73, 3.79, -0.24], "O107": [-2.51, -1.91, -0.88], "Si102": [-4.36, 0.83, -0.35], "Si85": [3.46, 1.34, -2.83], "O152": [3.97, 1.7, 1.88], "H109": [-4.95, 1.22, 0.93], "O177": [-2.94, -0.31, 3.93], "Si124": [-1.74, 0.44, 4.68], "O190": [-2.44, 4.46, 1.06], "Ge103": [3.4, 4.39, 0.19], "O166": [-1.97, 2.06, 4.51], "O200": [1.19, 4.72, 2.45], "Si105": [1.79, -5.13, 1.31], "Si125": [4.47, 3.24, 2.08], "O191": [-4.83, 3.61, 1.86], "O183": [-0.5, 4.36, 4.41], "Si117": [1.01, 4.83, 4.06], "Si131": [-3.8, 4.88, 1.82], "O198": [2.01, 3.86, 4.87]}, "top, those over 0.1 Å from the start": {"H211": [0.0, 0.0, 0.0], "O209": [-0.06, 0.31, 1.27], "Si98": [0.54, 1.62, 0.19], "Si90": [-0.58, 0.01, -1.65], "H210": [-0.97, 0.25, 1.56], "O108": [-1.66, -0.82, -0.72], "O203": [1.95, 1.55, 1.03], "O208": [-0.67, 2.7, 0.45], "Si97": [-3.01, -0.92, 0.16], "Si82": [0.71, -1.44, -2.93], "O197": [-2.84, -0.86, 1.77], "Si123": [2.93, 0.62, 1.9], "Ge95": [1.93, 2.71, -1.43], "Si81": [-1.95, 1.35, -3.01], "O157": [-0.33, 0.11, 4.11], "O107": [-3.36, -2.47, -0.12], "Si102": [-4.46, 0.81, -0.4], "Si85": [3.35, 1.32, -2.81], "O152": [4.24, 1.54, 2.15], "H109": [-4.88, 1.29, 0.91], "O177": [-2.96, -0.23, 4.19], "Si124": [-1.72, 0.56, 4.82], "Ge103": [3.24, 4.12, 0.22], "O166": [-1.93, 2.16, 4.54], "Si125": [4.51, 3.15, 2.15], "O183": [-0.48, 4.49, 4.49]}, "end, those over 0.1 Å from the start": {"H211": [0.5, 1.09, -1.49], "O209": [1.34, 2.67, 1.93], "Si98": [0.91, 2.09, 0.48], "Si90": [-0.57, 0.06, -1.61], "H210": [1.05, 3.57, 2.18], "O108": [-1.12, -0.15, -0.05], "O203": [1.59, 0.61, 0.72], "O208": [-0.66, 2.53, 0.31], "Si97": [-2.63, -0.77, 0.1], "Si82": [0.65, -1.51, -2.83], "O197": [-3.05, -1.47, 1.5], "Si123": [2.86, 0.46, 1.74], "Ge95": [2.17, 2.92, -1.31], "Si81": [-2.06, 1.22, -3.0], "O188": [2.35, 0.33, 3.26], "O157": [-0.24, 0.31, 3.9], "Si99": [-1.75, 3.64, -0.18], "O107": [-2.44, -1.96, -0.98], "Si85": [3.39, 1.29, -2.7], "O152": [4.01, 1.63, 1.71], "H109": [-4.72, 1.16, 1.03], "O177": [-2.8, -0.11, 3.64], "Si124": [-1.69, 0.67, 4.51], "O190": [-2.43, 4.27, 1.16], "O166": [-1.88, 2.29, 4.37], "O200": [1.11, 5.06, 2.58], "Si105": [1.84, -4.96, 1.36], "O183": [-0.44, 4.63, 4.58], "Si117": [1.07, 5.08, 4.22], "O198": [2.06, 4.04, 4.92]}}, "other_routes_in_r²SCAN": ["Its top lies 0.80 eV under the given one's, and in it Si90–O107 also forms and Si90–H211 also forms."], "run_times": ["r²SCAN relaxation in our DFT code (208 atoms): 37 s on 16 vCPUs (AMD EPYC).", "r²SCAN single point with a search for lower states in our DFT code, 4 runs (208 to 211 atoms): 97 to 218 s each on 16 vCPUs (AMD EPYC, AMD EPYC 9755, Intel Xeon).", "sketches of the reaction's routes from a model of springs: 5 s on 2 vCPUs (AMD EPYC).", "searches for saddles and their ends with a learned potential, and not DFT (211 atoms): 275 s on one shared H100.", "r²SCAN single point in our DFT code, 4 runs (211 atoms): 35 to 60 s each on 16 vCPUs (AMD EPYC, Intel Xeon).", "r²SCAN relaxation of a reaction's end in our DFT code, 8 runs (211 atoms): 66 to 397 s each on 16 vCPUs (AMD EPYC, AMD EPYC 9755, Intel Xeon).", "r²SCAN elastic band in our DFT code, 2 runs (211 atoms): 1,137 to 1,754 s each on 16 vCPUs (Intel Xeon).", "HSE06 relaxation in our DFT code (208 atoms): 221 s on 16 vCPUs (AMD EPYC).", "HSE06 single point with a search for lower states in our DFT code (208 atoms): 34 s on one H100.", "HSE06 relaxation of a reaction's end in our DFT code, 2 runs (211 atoms): 331 to 434 s each on 16 vCPUs (Intel Xeon).", "HSE06 elastic band in our DFT code (211 atoms): 2,233 s on 32 vCPUs (AMD EPYC).", "HSE06 single point with a search for lower states in our DFT code, 3 runs (211 atoms): 455 to 1,178 s each on 32 vCPUs (AMD EPYC, Intel Xeon).", "HISS single point with a search for lower states in our DFT code, 3 runs (211 atoms): 419 to 492 s each on 32 vCPUs (AMD EPYC).", "HISS single point with a search for lower states in our DFT code (208 atoms): 58 s on one H200.", "RPBE single point with a search for lower states in our DFT code, 4 runs (208 to 211 atoms): 51 to 132 s each on 16 vCPUs (AMD EPYC, AMD EPYC 9755).", "r²SCAN+rVV10 single point with a search for lower states in our DFT code, 4 runs (208 to 211 atoms): 75 to 121 s each on 16 vCPUs (AMD EPYC, Intel Xeon).", "r²SCAN displacements of hydrogen in our DFT code, 3 runs (211 atoms): 118 to 319 s each on 16 vCPUs (AMD EPYC, AMD EPYC 9755)."]}